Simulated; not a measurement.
{"material": "amorphous SiO₂/largely crystalline HfO₂ with an oxide layer of 75% Al and 25% Ag", "family": "dipole layers between amorphous silica and largely crystalline hafnia", "design": {"dopant": "Al", "codopant": "Ag", "share": 25}, "added_cations_1e14_per_cm2": {"Ag": 1.81, "Al": 5.44}, "method": "Learned potentials made this structure. NEP89 quenched the two films, and PET-MAD relaxed them, and then, with every mass set to 25 u, melted the middle of the stack at 5000 K, held it at 3200 K for 4.5 ps, cooled it to 1400 K in 9 ps and then to 100 K, and relaxed it. r²SCAN at 500 eV (PAW, Γ point, dipole correction) then relaxed it for up to 12 steps, towards 0.12 eV/Å. Atoms tagged 0 stayed where the potentials put them, and those tagged 2 moved as one body. The undoped stacks' and crystalline oxides' values were calculated beforehand in the DFT code, with the same PAW files. A threshold shift is the vacuum step of a blank, which is the same stack with a layer of HfO₂, less this stack's.", "check_against_measurements": "This method missed its check: for six elements, differences between mean shifts were 0.32 V off, where 0.25 was allowed and predicting no change gives 0.44. That supports a large change's direction, and not its size. The other quantities are unchecked. No measured shift was compared for Ag. Measured with Al alone, in other stacks: +40 mV for each 10¹⁴/cm² (Suarez-Segovia et al., IEEE Electron Device Letters), and +0.12 V for 0.56 nm of its oxide (Zheng et al., IEEE Transactions on Electron Devices, 2022).", "limits": "There is no silicon channel, gate metal or fixed charge, and the layer was put at the interface by hand. The potentials have no explicit long-range electrostatics. PET-MAD's energies favour large dipoles more than r²SCAN's do, so it probably exaggerates differences between layers. The slab's free faces can set its gap. The melt's height is fixed by an assumed volume for each oxide, which the added thickness mostly repeats.", "note": "This is one small glass. Its step scatters from glass to glass by 0.6 to 1.2 V, depending on the layer, so only the mean of many is a prediction. A state's shares are as the DFT code divides it among the atoms, and another division would give other shares.", "zero_of_the_shifts": "The blank only adds HfO₂ to HfO₂, which should shift nothing, yet its vacuum step lies 0.26 ± 0.05 V from that of the stack with no layer, for an unknown cause. So the zero of these shifts is unsure by about that much, and those from the blank were mostly more negative than the measured ones.", "threshold_shift_of_all_cells_V": {"mean": -0.353, "standard_error": 0.078, "cells": 125, "mean_from_the_stack_with_no_layer": -0.095}, "r2SCAN": {"vacuum_step_hafnia_less_silica_eV": -2.494, "slab_gap_eV": 2.793, "highest_filled_state_shares": {"Si": 0.0, "O": 0.58, "Hf": 0.01, "Al": 0.02, "Ag": 0.38}, "lowest_empty_state_shares": {"Si": 0.01, "O": 0.38, "Hf": 0.19, "Al": 0.01, "Ag": 0.42}, "threshold_shift_V": 1.076, "largest_force_left_eV_per_angstrom": 0.109, "dopants": {"Ag": {"effective_coordination_number": 2.48, "oxygen_bond_angstrom": 2.262, "share_of_its_oxygens_on_Si": 0.4, "share_of_its_oxygens_on_Hf": 0.6}, "Al": {"effective_coordination_number": 3.98, "oxygen_bond_angstrom": 1.786, "share_of_its_oxygens_on_Si": 0.41, "share_of_its_oxygens_on_Hf": 0.59}}, "Si_O_Si_bridges": 42, "oxygens_on_one_Si": 12, "O_O_bonds": 0}, "structure_from_the_learned_potentials": {"cell_angstrom": [10.5, 10.5, 29.0], "elements": "Si O O Si Si Si Si O O Si Si O Si O O O O O O Si O O Si O O O O Si O Si O Si O O O O O O Si O O O Si O Si O Si Si O Si O Si Si O O Si O O O O O O O Si O Si O O O O O O O O O Hf Hf Hf O O O Hf O Hf O Hf O Hf Hf Hf O O O Hf O O Hf Hf O O Hf Hf O O O Hf O O Hf O O Hf O O O O O Hf Hf O O Hf O O Hf O O Hf Hf O O O O O O O O O O O Hf O O O Al O Al Al O O O O Ag O O Al Al O Ag Al O O", "tags": "000110000011010101110110011001011111011101001111100011011110010010101010121212222212222122112112112121211122111211212122112212222111211211211122111111111111111111", "positions_angstrom": [[0.76, 0.581, 6.154], [4.452, 4.374, 8.32], [8.65, 3.185, 7.043], [7.825, 1.114, 15.428], [9.804, 5.173, 10.625], [4.683, 7.5, 6.853], [5.706, 1.906, 6.246], [0.191, 9.733, 6.86], [2.17, 0.05, 5.501], [8.631, 1.666, 6.454], [5.995, 6.849, 10.731], [4.611, 7.723, 10.623], [9.533, 9.768, 8.003], [2.94, 4.971, 12.854], [4.379, 6.017, 6.24], [9.788, 4.28, 15.964], [1.183, 1.844, 7.079], [3.677, 1.266, 9.855], [8.464, 5.057, 11.474], [9.869, 1.574, 13.391], [5.341, 3.475, 5.981], [5.75, 10.227, 9.631], [9.615, 4.53, 14.354], [3.704, 10.429, 7.756], [3.813, 7.754, 8.209], [3.292, 1.654, 12.552], [10.213, 6.735, 10.272], [9.352, 4.511, 7.646], [2.787, 3.875, 6.343], [1.419, 5.386, 12.64], [4.206, 8.718, 5.863], [9.88, 2.992, 16.862], [10.146, 10.13, 9.457], [0.623, 4.601, 11.43], [9.377, 3.111, 13.582], [7.976, 10.413, 10.933], [7.197, 1.58, 5.703], [6.701, 7.088, 12.225], [3.291, 4.266, 9.451], [5.496, 5.346, 10.862], [8.646, 0.603, 7.696], [6.414, 1.939, 15.29], [1.56, 3.396, 7.29], [2.054, 3.38, 8.835], [3.303, 7.384, 9.701], [0.556, 5.138, 13.983], [0.69, 7.764, 11.091], [4.13, 1.918, 11.256], [1.969, 8.196, 10.133], [7.62, 7.162, 8.002], [9.89, 1.242, 5.46], [4.726, 0.668, 8.786], [6.386, 0.128, 11.095], [3.858, 3.531, 10.855], [8.622, 8.436, 7.999], [9.592, 10.293, 10.98], [7.056, 7.016, 9.523], [5.748, 1.637, 11.372], [0.956, 2.6, 17.248], [9.582, 4.357, 9.243], [0.354, 4.46, 7.011], [10.27, 8.981, 11.656], [4.675, 0.869, 5.526], [4.265, 4.461, 6.695], [10.034, 1.098, 11.839], [3.661, 10.243, 6.131], [2.888, 5.791, 9.827], [8.454, 5.859, 7.418], [1.331, 6.983, 12.346], [5.608, 1.663, 7.863], [8.307, 5.424, 14.172], [6.298, 7.531, 7.115], [2.604, 4.391, 19.187], [6.641, 1.471, 23.537], [5.014, 10.3, 18.011], [5.203, 1.47, 22.012], [5.043, 0.694, 16.178], [10.458, 4.965, 22.007], [6.315, 10.219, 21.725], [9.086, 4.964, 23.476], [3.789, 6.725, 21.532], [10.453, 1.469, 22.009], [6.193, 3.305, 18.431], [5.2, 8.471, 22.017], [3.787, 10.223, 21.529], [7.788, 10.218, 23.11], [9.047, 3.21, 21.524], [2.871, 6.464, 19.491], [7.791, 6.717, 23.11], [7.791, 3.214, 23.107], [2.563, 1.816, 19.591], [6.694, 7.156, 17.363], [3.829, 8.475, 23.489], [8.018, 8.492, 16.776], [7.825, 5.511, 19.395], [9.041, 6.72, 21.525], [1.11, 8.582, 17.631], [9.27, 10.318, 19.312], [1.389, 8.47, 23.537], [0.054, 4.88, 19.987], [2.538, 6.72, 23.114], [7.751, 3.312, 19.518], [6.324, 3.218, 21.716], [10.435, 1.431, 19.923], [9.917, 9.826, 17.492], [4.285, 3.13, 19.215], [1.074, 3.217, 21.716], [6.646, 4.966, 23.537], [0.981, 3.116, 19.374], [2.124, 0.016, 17.7], [1.158, 6.653, 18.511], [2.54, 3.217, 23.111], [5.841, 4.558, 13.268], [10.176, 8.486, 19.877], [1.067, 6.719, 21.723], [4.26, 6.598, 18.179], [1.065, 10.22, 21.723], [9.664, 6.57, 19.243], [2.536, 10.221, 23.113], [9.081, 8.47, 23.48], [2.139, 8.206, 16.055], [5.967, 8.401, 13.75], [3.831, 1.47, 23.486], [3.796, 3.216, 21.528], [6.074, 6.767, 19.152], [6.316, 6.72, 21.726], [1.394, 4.967, 23.537], [10.452, 8.47, 22.009], [5.207, 4.967, 22.013], [2.525, 8.578, 19.324], [3.907, 2.263, 17.391], [5.375, 8.585, 19.948], [9.037, 10.22, 21.523], [5.07, 5.056, 19.972], [5.077, 1.253, 19.959], [6.641, 8.469, 23.54], [7.613, 9.192, 18.856], [0.767, 1.399, 14.144], [1.388, 1.473, 23.538], [7.66, 1.18, 19.469], [3.385, 10.409, 19.323], [9.411, 3.338, 18.38], [3.835, 4.968, 23.482], [9.081, 1.464, 23.482], [4.498, 4.742, 12.183], [4.288, 7.319, 14.071], [3.154, 8.609, 14.664], [2.363, 0.776, 13.745], [3.151, 1.156, 15.33], [2.416, 9.594, 13.503], [4.762, 9.554, 15.106], [5.907, 9.756, 12.345], [4.467, 6.551, 16.049], [7.52, 8.195, 14.888], [7.196, 10.407, 16.32], [7.324, 5.389, 12.728], [6.305, 10.352, 19.346], [8.955, 1.82, 16.345], [5.931, 4.191, 15.436], [2.345, 1.552, 16.83], [9.547, 7.314, 17.4], [8.599, 0.717, 14.058]]}, "structure_after_r2SCAN": {"cell_angstrom": [10.5, 10.5, 29.0], "elements": "Si O O Si Si Si Si O O Si Si O Si O O O O O O Si O O Si O O O O Si O Si O Si O O O O O O Si O O O Si O Si O Si Si O Si O Si Si O O Si O O O O O O O Si O Si O O O O O O O O O Hf Hf Hf O O O Hf O Hf O Hf O Hf Hf Hf O O O Hf O O Hf Hf O O Hf Hf O O O Hf O O Hf O O Hf O O O O O Hf Hf O O Hf O O Hf O O Hf Hf O O O O O O O O O O O Hf O O O Al O Al Al O O O O Ag O O Al Al O Ag Al O O", "tags": "000110000011010101110110011001011111011101001111100011011110010010101010121212222212222122112112112121211122111211212122112212222111211211211122111111111111111111", "positions_angstrom": [[0.76, 0.581, 6.154], [4.452, 4.374, 8.32], [8.65, 3.185, 7.043], [8.059, 0.901, 15.429], [9.88, 5.137, 10.622], [4.683, 7.5, 6.853], [5.706, 1.906, 6.246], [0.191, 9.733, 6.86], [2.17, 0.05, 5.501], [8.631, 1.666, 6.454], [6.044, 6.79, 10.733], [4.672, 7.68, 10.629], [9.533, 9.768, 8.003], [3.002, 4.968, 12.86], [4.379, 6.017, 6.24], [9.967, 4.07, 15.962], [1.183, 1.844, 7.079], [3.684, 1.252, 9.864], [8.585, 4.991, 11.533], [10.043, 1.421, 13.384], [5.341, 3.475, 5.981], [5.764, 10.226, 9.629], [9.723, 4.361, 14.36], [3.704, 10.429, 7.756], [3.813, 7.754, 8.209], [3.351, 1.622, 12.558], [10.271, 6.698, 10.267], [9.352, 4.511, 7.646], [2.787, 3.875, 6.343], [1.476, 5.348, 12.627], [4.206, 8.718, 5.863], [10.129, 2.767, 16.834], [10.189, 10.107, 9.439], [0.717, 4.563, 11.399], [9.526, 2.945, 13.591], [8.037, 10.465, 10.904], [7.197, 1.58, 5.703], [6.807, 6.986, 12.211], [3.298, 4.254, 9.456], [5.535, 5.296, 10.855], [8.646, 0.603, 7.696], [6.665, 1.752, 15.3], [1.56, 3.396, 7.29], [2.054, 3.38, 8.835], [3.347, 7.37, 9.712], [0.606, 5.063, 13.965], [0.73, 7.732, 11.097], [4.164, 1.902, 11.251], [2.019, 8.181, 10.173], [7.62, 7.162, 8.002], [9.89, 1.242, 5.46], [4.726, 0.668, 8.786], [6.439, 0.119, 11.077], [3.876, 3.512, 10.858], [8.622, 8.436, 7.999], [9.646, 10.264, 10.955], [7.096, 6.978, 9.528], [5.778, 1.613, 11.376], [1.205, 2.379, 17.213], [9.582, 4.357, 9.243], [0.354, 4.46, 7.011], [10.271, 8.929, 11.641], [4.675, 0.869, 5.526], [4.265, 4.461, 6.695], [10.182, 1.03, 11.816], [3.661, 10.243, 6.131], [2.919, 5.781, 9.851], [8.454, 5.859, 7.418], [1.335, 6.945, 12.37], [5.608, 1.663, 7.863], [8.36, 5.193, 14.228], [6.298, 7.531, 7.115], [2.87, 4.131, 19.171], [6.917, 1.198, 23.509], [5.27, 10.052, 17.974], [5.479, 1.197, 21.983], [5.274, 0.525, 16.163], [10.734, 4.692, 21.979], [6.591, 9.946, 21.696], [9.362, 4.691, 23.447], [4.065, 6.452, 21.504], [10.729, 1.196, 21.98], [6.459, 3.029, 18.431], [5.476, 8.198, 21.989], [4.063, 9.95, 21.501], [8.064, 9.945, 23.081], [9.323, 2.937, 21.496], [3.143, 6.208, 19.45], [8.067, 6.445, 23.081], [8.068, 2.942, 23.079], [2.82, 1.556, 19.582], [6.99, 6.902, 17.32], [4.106, 8.202, 23.461], [8.277, 8.263, 16.716], [8.098, 5.258, 19.354], [9.317, 6.447, 21.496], [1.372, 8.324, 17.581], [9.527, 10.054, 19.284], [1.665, 8.197, 23.508], [0.331, 4.622, 19.96], [2.814, 6.447, 23.086], [8.018, 3.058, 19.502], [6.6, 2.945, 21.688], [10.698, 1.165, 19.897], [10.185, 9.589, 17.47], [4.543, 2.874, 19.204], [1.35, 2.944, 21.688], [6.923, 4.693, 23.509], [1.244, 2.857, 19.345], [2.373, -0.227, 17.678], [1.436, 6.385, 18.456], [2.816, 2.945, 23.082], [5.918, 4.464, 13.252], [10.441, 8.216, 19.844], [1.343, 6.447, 21.695], [4.527, 6.338, 18.131], [1.341, 9.948, 21.695], [9.945, 6.308, 19.181], [2.812, 9.948, 23.085], [9.358, 8.197, 23.451], [2.395, 7.988, 16.005], [6.169, 8.32, 13.715], [4.107, 1.197, 23.457], [4.072, 2.943, 21.5], [6.345, 6.506, 19.089], [6.592, 6.448, 21.698], [1.67, 4.694, 23.508], [10.728, 8.198, 21.981], [5.483, 4.694, 21.984], [2.794, 8.314, 19.285], [4.143, 1.99, 17.405], [5.656, 8.313, 19.914], [9.314, 9.948, 21.494], [5.344, 4.795, 19.946], [5.345, 0.982, 19.934], [6.918, 8.196, 23.511], [7.868, 8.955, 18.802], [0.927, 1.228, 14.159], [1.665, 1.2, 23.51], [7.926, 0.925, 19.462], [3.645, 10.147, 19.28], [9.671, 3.095, 18.359], [4.111, 4.696, 23.453], [9.357, 1.192, 23.454], [4.561, 4.708, 12.194], [4.519, 7.193, 14.017], [3.372, 8.459, 14.605], [2.533, 0.642, 13.737], [3.372, 0.983, 15.305], [2.625, 9.467, 13.48], [4.965, 9.398, 15.105], [6.041, 9.702, 12.332], [4.7, 6.283, 15.971], [7.735, 8.019, 14.843], [7.441, 10.194, 16.324], [7.405, 5.284, 12.737], [6.566, 10.113, 19.286], [9.209, 1.582, 16.342], [6.411, 4.069, 15.414], [2.578, 1.314, 16.813], [9.821, 7.085, 17.359], [8.802, 0.522, 14.045]]}, "run_times": ["melt and quench of 2 cells with the learned potential PET-MAD, 64 runs (162 atoms): 2,179 to 6,500 s each on 4 vCPUs (AMD EPYC, Intel Xeon).", "r²SCAN relaxation, 127 runs (162 atoms): 92 to 948 s each on 16 vCPUs (AMD EPYC, Intel Xeon).", "HSE06 single point, 4 runs (162 atoms): 328 to 1,134 s each on 16 vCPUs (AMD EPYC, Intel Xeon)."]}